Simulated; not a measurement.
{"formula": "Ba5Nb5O14", "space_group": "P2/m", "property": "orbital make-up of the electronic states", "method": {"name": "r²SCAN, with Löwdin's projections of the states", "program": "our DFT code", "known_error": "In our tests on 61 crystals, our DFT code and VASP agreed within 0.05 eV on a centre and 1 point on a share nine times in ten, but another choice of orbitals often changes a share by 10 to 60% of itself, and typically moves a centre by 0.1 eV, or by 0.3 for an early metal's d and 0.7 for a metal's p."}, "notes": ["Our DFT code projects the states on free atoms' orbitals, made orthogonal by Löwdin's method, and our own script averages over energy, so counts and shares are approximate.", "A shell's centre is the mean energy of the middle 80% of its filled states, over all its element's atoms, and its marks are the means around their 10% and 90% points. Its count includes its share of the bonds, so a formally empty shell has one too.", "What a shell has below the lowest energy that is counted, as in the 2s bands of N, O and F, is left out, so its count can be short.", "Energies are from the Fermi level, and states are counted down to −12 eV, or −17 for Ba 5p. A shell may have gaps between its marks, so its centre is a mean and needn't be a level. Weight in a distant band can pull a mark far out, and the centre too.", "Densities of states are of both spins, and are converged to about 5%, except beside narrow peaks and in dips. Those at the Fermi level are averaged over about 0.1 eV, so beside a steep edge they take in its tail.", "The rest of the states lies in shells that aren't named, such as most elements' outer s, or in no orbital, as between the atoms. Most metals' empty p shells aren't projected on, so their neighbours' counts and shares take in part of that weight.", "The empty d shell of Ba is projected on for the shares, and not for the counts.", "The d shell of Ba is wide enough to take in part of the neighbours' states, so its weight at the Fermi level can be too high.", "These states are calculated without spin–orbit coupling, which would split Ba 5p.", "The remaining notes are on the crystal's structure and ground state.", "Without a U, r²SCAN can turn an insulating oxide or halide with moments into a metal.", "r²SCAN can give a metal moments that are too large, or that the real one lacks, and can choose the wrong order."], "caution": "The crystal's structure or ground state is in some doubt; see the notes after the results.", "structure": {"cell": {"a": 9.163, "b": 4.093, "c": 9.176, "beta": 90.1}, "sites": [["Ba", "1a", 0, 0, 0], ["Ba", "2m", 0.2003, 0, 0.6001], ["Ba", "2m", 0.3993, 0, 0.2006], ["Nb", "1h", 0.5, 0.5, 0.5], ["Nb", "2n", 0.0994, 0.5, 0.3003], ["Nb", "2n", 0.3012, 0.5, 0.9], ["O", "1e", 0.5, 0.5, 0], ["O", "1g", 0.5, 0, 0.5], ["O", "2m", 0.0975, 0, 0.3041], ["O", "2m", 0.3005, 0, 0.8998], ["O", "2n", 0.1006, 0.5, 0.796], ["O", "2n", 0.1992, 0.5, 0.0975], ["O", "2n", 0.2969, 0.5, 0.4028], ["O", "2n", 0.4053, 0.5, 0.7018]], "relaxed_in": "r²SCAN", "starting_structure": "a calculated one from the Alexandria database"}, "values": {"filled_shells": {"Ba 5p": {"electrons_per_atom": 5.9, "centre_eV": -13.87, "lower_mark_eV": -14.2, "upper_mark_eV": -12.3}, "Nb 4d": {"electrons_per_atom": 3.0, "centre_eV": -4.62, "lower_mark_eV": -7.8, "upper_mark_eV": -0.3}, "O 2p": {"electrons_per_atom": 5.0, "centre_eV": -5.68, "lower_mark_eV": -7.5, "upper_mark_eV": -4.4}}, "states_at_the_fermi_level_per_eV_per_atom": 0.26, "mean_states_per_eV_per_atom_in_ranges_from_the_fermi_level": {"−1.5 to 0 eV": 0.19, "−0.3 to 0 eV": 0.27, "0 to 0.3 eV": 0.28, "0 to 1.5 eV": 0.47}, "shares_at_the_fermi_level_percent": {"Nb 4d": 79, "O 2p": 13, "Ba 5d": 5, "the rest": 3}, "states_at_the_fermi_level_per_eV_per_atom_of_its_element": {"Ba 5d": 0.059, "Nb 4d": 1.0, "O 2p": 0.057}}, "ground_state": {"method": "r²SCAN", "program": "our DFT code", "energy_above_hull_meV_per_atom": 69, "magnetic_order": "ferromagnetic", "kind_of_order_is_decided_in_this_method": false}, "notes_on_the_results": {"notes": ["Within 1.5 eV of the Fermi level the density of states, per eV and atom and averaged over about 0.1 eV, is highest (0.76) at +1.40 eV. Unaveraged, it is under 0.002, as in a gap or a very light band, from about −3.83 to −1.03 eV.", "The remaining notes are on the crystal's structure and ground state.", "The magnetic order is undecided, since the lowest states are too close to rank with confidence."]}, "run_times": {"this_property": ["Our DFT code, r²SCAN single point with density of states, 4 runs (24 atoms, 784-point k-mesh for the density of states, spin-polarised): from 2.9 min (144 k-points) to 5.9 min (468 k-points) on 16 vCPUs (AMD EPYC), summing to 18 min.", "Of these, the runs added for the analysis of the shells (methods run: r²SCAN) used 2.2 vCPU-hours.", "Of these, the runs added for the analysis of the Fermi level (methods run: r²SCAN) used 2.6 vCPU-hours.", "A calculation may also rest on runs that weren't added for it."]}}